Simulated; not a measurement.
{"material": "amorphous Ti₄₁Sr₃₁Zr₂₈ oxide", "family": "amorphous high-κ oxides", "design": {"base": "Ti", "second": "Zr", "second_percent": 28, "third": "Sr", "third_percent": 31, "fourth": null, "fourth_percent": 0, "nitrogen": 0}, "nominal_atomic_percent": {"O": 62.83, "Sr": 11.52, "Ti": 15.24, "Zr": 10.41}, "method": "One cell of this glass, which learned potentials quenched from the melt and DFT then relaxed. One cell's values scatter about the glass's. Springs kept the hot anions from pairing. So fast a quench leaves more disorder than a real glass has, and the composition may really crystallise or unmix. VASP then calculated the cells in r²SCAN+rVV10 at one k-point, without spin. A cell counts as relaxed if no force is over 0.15 eV/Å. A learned potential proposes how the ions follow a strain or a field, and directions in which it slides are pinned. That can leave one cell's modulus a fifth too high. The moduli are Voigt's averages, an upper bound. Neighbours are counted within 1.32 times the cation's usual distance to its three nearest anions, and their means are over the cations. The mean bond length averages each kind of bond's median. The formation energy is from the elements' crystals and molecules, whose runs had their own cutoff and k-meshes, with no correction. The electrons' responses are plain r²SCAN's. The spectrum is of independent electrons on a finer mesh, with the empty bands raised by HSE06's shift. Tauc's line is fitted where α is 30,000 to 200,000 per cm, and no gap is given where it ends well below the cells' lowest transitions. The index is at 633 nm, from ε∞ in a finite field, with that spectrum's dispersion.", "check_against_measurements": {"summary": "Against measurements on dense films and bulk glasses of oxides and oxynitrides, this method's mean error, and its root-mean-square error in a change, were: density 1% low and 5% (45 cases); Young's modulus 18% low and 21% (29 cases); index 1% high and 3% (34 cases); dielectric constant κ 3% low and 37% (76 cases); Tauc gap 13% low and 23% (31 cases, and 1 with no value). Over amorphous materials of all sorts, they were 1% high and 2% for 50 bond lengths, and 1% high and 13% for 53 coordination numbers. No formation energy or thermal conductivity was compared.", "properties": {"density": {"bar": "met", "least_change_taken_as_resolved": "12%"}, "Young's modulus": {"bar": "missed, with an error in a change of 21% (23% among films), against a bar of 11% and 64% for predicting no change", "least_change_taken_as_resolved": "26%"}, "refractive index": {"bar": "missed, with an error in a change of 4.1% among films, against a bar of 3.5% and 19% for predicting no change", "least_change_taken_as_resolved": "7%"}, "dielectric constant κ": {"bar": "missed, with an error in a change of 37% (45% among films), against a bar of 15% and 90% for predicting no change", "least_change_taken_as_resolved": "57%"}, "Tauc gap": {"bar": "missed, with an error in a change of 23%, against a bar of 9% and 39% for predicting no change", "least_change_taken_as_resolved": "26%"}, "mean bond length": {"bar": "missed, with an error in a change of 2.7% among films, against a bar of 2% and 22% for predicting no change", "least_change_taken_as_resolved": "4%"}, "mean coordination number": {"bar": "missed, with an error in a change of 13% (15% among films), against a bar of 10% and 69% for predicting no change", "least_change_taken_as_resolved": "17%"}}}, "atoms_in_the_cell": {"O": 61, "Sr": 11, "Ti": 15, "Zr": 10}, "density_g_per_cm3": 4.55, "youngs_modulus_gpa": 103.004, "mean_coordination": 6.111, "mean_bond_length_angstrom": 2.224, "formation_energy_ev_per_atom": -3.45, "static_dielectric_constant": 19.252, "refractive_index": 2.105, "tauc_gap_ev": 4.401, "bulk_modulus_gpa": 97.2, "shear_modulus_gpa": 38.917, "electronic_dielectric_constant": 4.25, "hse06_gap_between_levels_at_gamma_ev": 4.407, "failures": [], "structure_from_the_learned_potential": {"cubic_cell_side_angstrom": 10.935, "positions_angstrom": {"O": [[0.976, 2.709, 8.882], [5.36, 10.496, 4.25], [7.29, 4.982, 9.743], [4.334, 6.977, 0.515], [7.412, 1.126, 10.679], [7.432, 0.955, 2.741], [1.761, 2.482, 6.312], [9.859, 9.734, 6.637], [4.533, 4.599, 10.544], [8.007, 9.767, 4.623], [4.867, 8.276, 2.895], [9.904, 7.937, 1.765], [3.905, 3.519, 7.986], [0.055, 8.594, 4.23], [8.691, 4.805, 5.86], [3.57, 6.146, 7.017], [10.736, 0.141, 8.806], [6.556, 7.861, 10.465], [5.945, 4.735, 6.481], [4.413, 6.142, 4.602], [4.78, 1.694, 10.141], [4.722, 1.442, 2.327], [7.001, 2.739, 8.041], [8.099, 0.297, 7.954], [9.312, 6.592, 10.452], [0.792, 5.362, 1.399], [3.581, 4.356, 2.119], [0.852, 0.027, 1.313], [4.447, 9.684, 0.553], [7.192, 8.97, 1.996], [2.839, 8.91, 4.433], [1.765, 6.354, 4.526], [5.215, 6.538, 8.94], [6.464, 3.382, 1.236], [6.977, 1.483, 5.512], [2.433, 5.782, 9.641], [1.363, 10.809, 5.819], [2.57, 2.596, 0.09], [2.339, 7.312, 2.141], [9.72, 4.263, 8.273], [0.221, 3.365, 4.226], [6.635, 7.349, 4.655], [2.148, 8.444, 6.925], [5.275, 8.232, 6.923], [1.222, 8.379, 10.194], [2.483, 10.921, 9.357], [9.832, 5.834, 3.596], [4.989, 2.752, 4.625], [8.296, 3.591, 3.231], [8.318, 8.463, 8.757], [2.003, 1.544, 3.673], [0.07, 7.305, 6.685], [4.697, 1.125, 7.57], [6.838, 6.152, 1.363], [1.188, 4.985, 7.025], [10.095, 0.778, 4.312], [10.045, 2.065, 6.554], [9.553, 9.825, 10.55], [9.409, 2.586, 0.847], [5.805, 9.778, 8.83], [7.25, 6.708, 7.265]], "Sr": [[8.919, 7.403, 5.526], [0.767, 2.542, 1.766], [6.168, 4.912, 3.351], [9.018, 5.004, 1.187], [9.379, 2.111, 9.356], [9.605, 10.221, 2.563], [0.143, 6.372, 9.034], [3.056, 10.525, 2.489], [3.443, 8.535, 9.376], [2.746, 3.956, 4.546], [3.807, 10.16, 6.297]], "Ti": [[6.575, 8.998, 3.777], [7.719, 2.072, 1.304], [6.022, 5.821, 10.704], [5.485, 6.604, 6.131], [0.814, 1.503, 4.993], [9.327, 10.005, 8.44], [0.391, 3.319, 7.313], [3.851, 5.242, 8.634], [0.661, 9.152, 5.896], [5.902, 1.233, 3.782], [1.756, 6.593, 6.356], [9.514, 4.181, 4.377], [6.496, 8.04, 8.488], [3.362, 7.436, 3.708], [5.425, 8.394, 1.1]], "Zr": [[5.518, 2.732, 6.608], [8.77, 0.566, 5.784], [6.209, 0.777, 9.054], [2.923, 1.898, 9.116], [7.807, 4.707, 7.76], [2.756, 5.669, 0.796], [0.345, 6.994, 2.807], [4.454, 2.835, 0.889], [8.55, 8.168, 0.161], [0.77, 10.227, 10.413]]}}, "structure_relaxed_by_dft": {"cubic_cell_side_angstrom": 10.922, "positions_angstrom": {"O": [[0.967, 2.713, 8.9], [5.352, 10.47, 4.231], [7.271, 4.986, 9.727], [4.322, 6.983, 0.493], [7.382, 1.122, 10.682], [7.438, 0.954, 2.75], [1.778, 2.474, 6.344], [9.84, 9.718, 6.633], [4.512, 4.605, 10.52], [7.987, 9.755, 4.63], [4.869, 8.261, 2.877], [9.904, 7.954, 1.76], [3.904, 3.519, 7.974], [0.049, 8.593, 4.232], [8.668, 4.801, 5.84], [3.582, 6.125, 6.984], [10.734, 0.147, 8.793], [6.542, 7.856, 10.443], [5.934, 4.721, 6.464], [4.41, 6.141, 4.579], [4.769, 1.712, 10.116], [4.734, 1.45, 2.318], [6.998, 2.722, 8.03], [8.095, 0.289, 7.954], [9.306, 6.584, 10.458], [0.781, 5.354, 1.392], [3.589, 4.366, 2.123], [0.852, 0.033, 1.331], [4.448, 9.694, 0.536], [7.193, 8.956, 1.984], [2.842, 8.925, 4.395], [1.77, 6.365, 4.526], [5.202, 6.543, 8.914], [6.47, 3.406, 1.212], [6.957, 1.469, 5.512], [2.425, 5.802, 9.613], [1.371, 10.788, 5.868], [2.569, 2.609, 0.1], [2.334, 7.301, 2.124], [9.697, 4.264, 8.272], [0.223, 3.362, 4.265], [6.639, 7.323, 4.624], [2.173, 8.415, 6.901], [5.282, 8.224, 6.884], [1.192, 8.374, 10.155], [2.474, 10.907, 9.359], [9.817, 5.835, 3.59], [4.976, 2.74, 4.622], [8.293, 3.579, 3.213], [8.313, 8.449, 8.761], [2.012, 1.53, 3.704], [0.07, 7.315, 6.69], [4.67, 1.119, 7.566], [6.833, 6.165, 1.358], [1.176, 4.978, 7.022], [10.098, 0.765, 4.335], [10.035, 2.048, 6.583], [9.536, 9.838, 10.55], [9.402, 2.558, 0.848], [5.786, 9.759, 8.81], [7.246, 6.698, 7.251]], "Sr": [[8.906, 7.399, 5.514], [0.776, 2.53, 1.781], [6.172, 4.905, 3.354], [9.012, 4.981, 1.173], [9.357, 2.1, 9.354], [9.599, 10.238, 2.556], [0.125, 6.358, 9.025], [3.071, 10.532, 2.475], [3.434, 8.526, 9.36], [2.744, 3.956, 4.547], [3.817, 10.152, 6.267]], "Ti": [[6.569, 8.967, 3.759], [7.706, 2.071, 1.308], [6.007, 5.82, 10.695], [5.465, 6.578, 6.117], [0.825, 1.475, 5.026], [9.329, 9.984, 8.445], [0.389, 3.297, 7.315], [3.846, 5.234, 8.624], [0.654, 9.125, 5.903], [5.904, 1.222, 3.783], [1.764, 6.579, 6.357], [9.504, 4.183, 4.365], [6.492, 8.026, 8.464], [3.357, 7.436, 3.686], [5.418, 8.392, 1.082]], "Zr": [[5.501, 2.719, 6.6], [8.75, 0.547, 5.795], [6.195, 0.768, 9.042], [2.911, 1.895, 9.089], [7.795, 4.692, 7.752], [2.746, 5.657, 0.781], [0.344, 6.993, 2.796], [4.458, 2.838, 0.882], [8.537, 8.162, 0.172], [0.764, 10.227, 10.408]]}}, "run_times": ["melt and quench on the learned potential PET-MAD-S 1.6 (with VASP's single points, to correct its pressure), 6 runs (97 to 102 atoms): 7,064 to 11,314 s each on 4 vCPUs (AMD EPYC).", "r²SCAN+rVV10 relaxation in VASP, 6 runs (97 to 102 atoms): 331 to 3,085 s each on 16 vCPUs (AMD EPYC, Intel Xeon).", "r²SCAN response to a field in VASP, 4 runs (97 to 102 atoms): 992 to 2,251 s each on 16 vCPUs (AMD EPYC, Intel Xeon).", "r²SCAN+rVV10 force constants in VASP, 4 runs (97 to 102 atoms): 685 to 1,008 s each on 16 vCPUs (AMD EPYC, Intel Xeon).", "r²SCAN+rVV10 elastic constants in VASP, 6 runs (97 to 102 atoms): 1,015 to 1,769 s each on 16 vCPUs (AMD EPYC, Intel Xeon).", "HSE06 levels in VASP, 4 runs (97 to 102 atoms): 234 to 535 s each on 16 vCPUs (AMD EPYC, Intel Xeon).", "r²SCAN optical spectrum in VASP, 4 runs (97 to 102 atoms): 687 to 1,266 s each on 16 vCPUs (AMD EPYC, Intel Xeon)."]}